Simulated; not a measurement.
{"formula": "Ta2NbSe2S4", "space_group": "P3m1", "property": "electric field gradients and quadrupole couplings", "method": {"name": "r²SCAN+rVV10", "program": "dft", "known_error": "In our tests on 74 crystals, none a known magnet or with a U, 83 quadrupole couplings lay typically 10% from the measured ones, but small ones can be far off, and in four salts with nearly degenerate d orbitals Fe's Mössbauer splittings were mostly 1.6 to 3 times too large."}, "notes": ["The gradients are for atoms at rest. Vzz is the tensor's principal value of largest size. A coupling is the size of eQVzz/h, for the isotope's tabulated quadrupole moment Q (Stone, IAEA, INDC(NDS)-0833, 2021). A site's number counts its element's sites in the structure's order.", "Spin–orbit coupling is left out, which can move the gradients at and beside Ta. In our tests it moved some heavy elements' by next to nothing, and Bi's in Bi₂Se₃ by over half.", "The gradients are those of the magnetic state, whose order, uneven filling of the orbitals or slight distortion can give a site a gradient or an asymmetry that the structure's symmetry forbids. Where it makes a site's atoms differ, the largest is given. An NQR line leaves out the hyperfine field of that order, which would split it.", "The remaining notes are on the crystal's structure and ground state.", "r²SCAN+rVV10 can give a metal moments that are too large, or that the real one lacks, and can choose the wrong order."], "caution": "The crystal's structure or ground state is in some doubt; see the notes after the results.", "values": {"sites": {"Ta1": {"Vzz_1e21_V_per_m2": -15.8, "asymmetry": 0.0, "isotope": "181Ta", "quadrupole_coupling_size_MHz": 1208, "highest_NQR_line_MHz": 259}, "Ta2": {"Vzz_1e21_V_per_m2": -15.9, "asymmetry": 0.0, "isotope": "181Ta", "quadrupole_coupling_size_MHz": 1218, "highest_NQR_line_MHz": 261}, "Nb": {"Vzz_1e21_V_per_m2": -7.93, "asymmetry": 0.0, "Vzz_axis": "along c", "isotope": "93Nb", "quadrupole_coupling_size_MHz": 61.4, "highest_NQR_line_MHz": 10.2}, "Se1": {"Vzz_1e21_V_per_m2": -5.1, "asymmetry": 0.0}, "Se2": {"Vzz_1e21_V_per_m2": -5.23, "asymmetry": 0.0}, "S1": {"Vzz_1e21_V_per_m2": -3.92, "asymmetry": 0.0, "isotope": "33S", "quadrupole_coupling_size_MHz": 6.57, "highest_NQR_line_MHz": 3.29}, "S2": {"Vzz_1e21_V_per_m2": -3.84, "asymmetry": 0.0, "isotope": "33S", "quadrupole_coupling_size_MHz": 6.45, "highest_NQR_line_MHz": 3.22}, "S3": {"Vzz_1e21_V_per_m2": -3.96, "asymmetry": 0.0, "isotope": "33S", "quadrupole_coupling_size_MHz": 6.65, "highest_NQR_line_MHz": 3.33}, "S4": {"Vzz_1e21_V_per_m2": -3.96, "asymmetry": 0.0, "isotope": "33S", "quadrupole_coupling_size_MHz": 6.65, "highest_NQR_line_MHz": 3.32}}}, "structure": {"cell": {"a": 3.37, "c": 19.372}, "sites": [["Ta", "1a", 0, 0, 0], ["Ta", "1b", "1/3", "2/3", 0.3166], ["Nb", "1a", 0, 0, 0.6455], ["Se", "1b", "1/3", "2/3", 0.5576], ["Se", "1b", "1/3", "2/3", 0.7334], ["S", "1a", 0, 0, 0.2371], ["S", "1a", 0, 0, 0.3963], ["S", "1b", "1/3", "2/3", 0.0796], ["S", "1b", "1/3", "2/3", 0.9203]], "relaxed_in": "r²SCAN+rVV10", "starting_structure": "a calculated one from the Alexandria database"}, "ground_state": {"method": "r²SCAN+rVV10", "program": "dft", "energy_above_hull_meV_per_atom": 22, "magnetic_order": "ferromagnetic", "kind_of_order_is_decided_in_this_method": false}, "notes_on_the_results": {"notes": ["By Löwdin's projections, Nb's d orbitals hold 4.12 electrons, and dxy + dx²−y² − (dxz + dyz)/2 − dz² is −0.01, with z along the axis of Vzz. These counts move charge from anions to cations, so they compare only between sites with like neighbours, and to about 0.03 electron. A positive imbalance makes Vzz more positive, but uneven p orbitals, which aren't counted, often outweigh it.", "At Ta1, Ta2, Se1, Se2, S1, S2, S3 and S4, a coarser mesh of k-points may change the gradient by up to a quarter, or by 0.04 × 10²¹ V/m² where it is small.", "The remaining notes are on the crystal's structure and ground state.", "The magnetic order is undecided, since the lowest states are too close to rank with confidence."]}, "run_times": {"this_property": ["r²SCAN+rVV10 single point with electric field gradients, 2 runs (9 atoms, spin-polarised): 80 s (1,444 k-points) and 94 s (2,304 k-points) on 16 vCPUs (AMD EPYC).", "r²SCAN+rVV10 single point (9 atoms, 450 k-points, spin-polarised): 62 s on 16 vCPUs (AMD EPYC).", "Together these used 63 vCPU-minutes."]}}